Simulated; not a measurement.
{"formula": "CsH5P2O6", "space_group": "C2/c", "property": "point defect", "of": {"defect": "H vacancy", "site": ["H", "8f", 0.1879, 0.4325, 0.404]}, "method": {"name": "HSE06 supercell at one k-point, with the atoms held where r²SCAN left them after a search in PBEsol, and corrected for its size", "program": "VASP 6.6.1, with our DFT code for the band gap and the permittivities, and pydefect 0.10.1 for the correction"}, "notes": ["The remaining notes are on the crystal's structure and ground state.", "The gap in r²SCAN is typically 20 to 30% too narrow, by our tests."], "caution": "Some of these results are doubtful; see the notes after them.", "values": {"host_band_gap_eV": 8.21, "stable_charges": [1, -1], "transition_levels": [{"charges": "+1/-1", "above_valence_band_eV": 1.97, "below_conduction_band_eV": 6.24}]}, "structure": {"cell": {"a": 10.235, "b": 12.148, "c": 6.894, "beta": 119.06}, "sites": [["Cs", "4e", 0, 0.182, 0.25], ["H", "4e", 0, 0.9011, 0.25], ["H", "8f", 0.1396, 0.3449, 0.8696], ["H", "8f", 0.1879, 0.4325, 0.404], ["P", "8f", 0.2329, 0.4049, 0.0609], ["O", "8f", 0.1129, 0.0984, 0.9245], ["O", "8f", 0.1712, 0.4742, 0.518], ["O", "8f", 0.225, 0.3587, 0.2572]], "relaxed_in": "r²SCAN", "starting_structure": "a calculated one from the Materials Cloud three-dimensional crystals database, as copied in the data set Massive Atomic Diversity"}, "ground_state": {"method": "r²SCAN", "program": "our DFT code", "energy_above_hull_meV_per_atom": 19, "magnetic_order": "none"}, "notes_on_the_results": {"notes": ["By its imaginary polar vibration the perfect crystal would distort at 0 K, and these numbers are for the undistorted form.", "Charges from +1 to −1 were calculated, in a supercell of 112 atoms whose images lie 12.0 Å apart. There, at one mean-value k-point, away from Γ, VASP relaxed seven defect structures with PBEsol, and then, with r²SCAN, the best at each charge that the defect held. A relaxation stops, often at its first step in the second functional, once it is predicted to gain under 4 meV more in the first or 8 meV in the second, and that gain is counted. One that runs out of steps may have up to 50 meV left. The size correction (after Kumagai and Oba) uses a static permittivity taken as 5 to over 200 by axis. In our DFT code's perturbation theory with r²SCAN a polar vibration is imaginary, at 111i cm⁻¹, so the crystal has no static permittivity of its own, and that vibration is taken as real and very soft. Of three sites it is on the one that is lowest at a charge of −1, by 0.23 and 0.39 eV in PBEsol. Its other charges were started only there, and on another site its levels may differ.", "VASP then ran HSE06 on three of the defect's structures and on the perfect cell, with the atoms held. Those are the states that were stable in r²SCAN or might become so, and the hybrid hasn't tested any other charge. The valence-band top is the perfect cell's highest level, moved by r²SCAN's step from its k-point to the true top, and the gap of 8.2 eV is HSE06's by our DFT code.", "As the Fermi level rises through the gap, the defect's charge goes from +1 to −1. (+1/−1) lies 1.97 eV above the valence-band top and 6.24 eV below the conduction-band bottom. It takes more than one electron at once (negative U), and there the charge 0 lies 0.32 eV higher.", "Counting from the valence-band top, the study from r²SCAN's energies, in the same gap, has (+1/−1) at 1.91 eV.", "At a charge of −1, its nearest O (at first 1.02 Å away) moves about 0.2 Å outwards. At a charge of +1, its nearest O (at first 1.02 Å away) moves about 0.6 Å inwards, and two O have formed a bond of 1.49 Å.", "At a charge of +1, HSE06 leaves a force of 1.1 eV/Å, net of any in the perfect cell, on an atom, so that state might gain up to some tenths of an eV by relaxing.", "HSE06 often makes so wide a gap too narrow, by a few tenths of an eV or, in the widest, by over 2 eV, so levels may lie further from one edge or both than is given, and one just inside the true gap may be missed."], "on_the_method": {"known_error": "This sort of defect wasn't checked systematically, but donors' levels deeper than 0.1 eV were 0.3 eV from measured ones on average, and anion vacancies' 0.5 eV."}}, "run_times": {"this_property": ["Our DFT code, r²SCAN single point (28 atoms, 36 k-points): 10 s on 4 vCPUs (Intel Xeon).", "Our DFT code, HSE06 single point with band energies (28 atoms, 18 k-points, bands at 1 k-point): 47 s on 16 vCPUs (Intel Xeon).", "Our DFT code, r²SCAN single point with band energies (28 atoms, 75 k-points, bands at 4 k-points): 6 s on 16 vCPUs (Intel Xeon).", "Our DFT code, r²SCAN DFPT Γ-point phonons, permittivity and Born charges with their ground state (28 atoms, 36 k-points, further k-points of its own for the field's response): 38 s on 16 vCPUs (AMD EPYC).", "pydefect, finite-size charge corrections, 8 runs: 5 to 8 s each on 4 vCPUs (AMD EPYC), summing to 52 s.", "Its runs, timed or not, include those on the perfect crystal, and the semilocal search for the defect's structures."]}}